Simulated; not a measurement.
{"formula": "Mo3MnB4", "space_group": "Pmm2", "property": "electric field gradients and quadrupole couplings", "method": {"name": "r²SCAN", "program": "dft", "known_error": "In our tests on 74 crystals, none a known magnet or with a U, 83 quadrupole couplings lay typically 10% from the measured ones, but small ones can be far off, and in four salts with nearly degenerate d orbitals Fe's Mössbauer splittings were mostly 1.6 to 3 times too large."}, "notes": ["The gradients are for atoms at rest. Vzz is the tensor's principal value of largest size. A coupling is the size of eQVzz/h, for the isotope's tabulated quadrupole moment Q (Stone, IAEA, INDC(NDS)-0833, 2021). A site's number counts its element's sites in the structure's order.", "The gradients are those of the magnetic state, whose order, uneven filling of the orbitals or slight distortion can give a site a gradient or an asymmetry that the structure's symmetry forbids. Where it makes a site's atoms differ, the largest is given. An NQR line leaves out the hyperfine field of that order, which would split it.", "The remaining notes are on the crystal's structure and ground state.", "r²SCAN can give a metal moments that are too large, or that the real one lacks, and can choose the wrong order."], "caution": "Some of these results are doubtful; see the notes after them.", "structure": {"cell": {"a": 3.06, "b": 3.13, "c": 8.296}, "sites": [["Mo", "1a", 0, 0, 0], ["Mo", "1b", 0, 0.5, 0.49], ["Mo", "1c", 0.5, 0, 0.7039], ["Mn", "1d", 0.5, 0.5, 0.2111], ["B", "1a", 0, 0, 0.2794], ["B", "1b", 0, 0.5, 0.7934], ["B", "1c", 0.5, 0, 0.4008], ["B", "1d", 0.5, 0.5, 0.9174]], "relaxed_in": "r²SCAN", "starting_structure": "a guess, made by putting other elements into another crystal's structure, and relaxing or resizing it with learned potentials"}, "values": {"sites": {"Mo1": {"Vzz_1e21_V_per_m2": -4.46, "asymmetry": 0.36, "isotope": "95Mo", "quadrupole_coupling_size_MHz": 2.37, "highest_NQR_line_MHz": 0.694}, "Mo2": {"Vzz_1e21_V_per_m2": -1.87, "asymmetry": 0.98, "isotope": "95Mo", "quadrupole_coupling_size_MHz": 0.992, "highest_NQR_line_MHz": 0.263}, "Mo3": {"Vzz_1e21_V_per_m2": -1.88, "asymmetry": 0.97, "isotope": "95Mo", "quadrupole_coupling_size_MHz": 1.0, "highest_NQR_line_MHz": 0.266}, "Mn": {"Vzz_1e21_V_per_m2": -1.43, "asymmetry": 0.16, "isotope": "55Mn", "quadrupole_coupling_size_MHz": 11.4, "highest_NQR_line_MHz": 3.41}, "B1": {"Vzz_1e21_V_per_m2": -0.28, "asymmetry": 0.26, "Vzz_axis": "along c", "isotope": "11B", "quadrupole_coupling_size_MHz": 0.278, "highest_NQR_line_MHz": 0.141}, "B2": {"Vzz_1e21_V_per_m2": -0.29, "asymmetry": 0.18, "Vzz_axis": "along b", "isotope": "11B", "quadrupole_coupling_size_MHz": 0.288, "highest_NQR_line_MHz": 0.145}, "B3": {"Vzz_1e21_V_per_m2": 0.2, "asymmetry": 0.75, "Vzz_axis": "along c", "isotope": "11B", "quadrupole_coupling_size_MHz": 0.198, "highest_NQR_line_MHz": 0.108}, "B4": {"Vzz_1e21_V_per_m2": 0.27, "asymmetry": 0.89, "Vzz_axis": "along c", "isotope": "11B", "quadrupole_coupling_size_MHz": 0.269, "highest_NQR_line_MHz": 0.151}}}, "ground_state": {"method": "r²SCAN", "program": "dft", "energy_above_hull_meV_per_atom": 10, "magnetic_order": "ferromagnetic"}, "notes_on_the_results": {"notes": ["By Löwdin's projections, B1's p orbital along the axis of Vzz holds 0.95 electrons, and the two across it 0.88 each on average; B2's p orbital along the axis of Vzz holds 0.90 electrons, and the two across it 0.85 each on average; B4's p orbital along the axis of Vzz holds 0.89 electrons, and the two across it 0.87 each on average. These counts move charge from anions to cations, so they compare only between sites with like neighbours, and to about 0.03 electron. In our tests an imbalance of under 0.2 electron followed the gradient poorly.", "At Mo1, Mo2, Mo3 and Mn, a coarser mesh of k-points may change the gradient by up to a quarter, or by 0.04 × 10²¹ V/m² where it is small.", "Where the asymmetry is near 1, Vzz's sign and axis say little.", "The remaining notes are on the crystal's structure and ground state.", "Learned potentials relaxed some other structures of this formula and put them higher, and DFT didn't calculate them, so one may still be lower."]}, "run_times": {"this_property": ["r²SCAN single point with electric field gradients, 2 runs (8 atoms, spin-polarised): 66 s (2,400 k-points) and 1.9 min (4,788 k-points) on 16 vCPUs (AMD EPYC).", "r²SCAN single point (8 atoms, 1,024 k-points, spin-polarised): 45 s on 16 vCPUs (AMD EPYC).", "Together these used 59 vCPU-minutes."]}}